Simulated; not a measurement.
{"formula": "YAl3Cl12", "space_group": "P3_112", "property": "refractive index and optical absorption", "method": {"name": "r²SCAN+rVV10 by independent particles, moved to HSE06's gap, without excitons, local fields, phonons or spin–orbit coupling", "program": "dft", "known_error": "In our tests on 54 crystals with direct gaps over 1.2 eV, it missed the refractive index measured below the gap by 3% on average, while Abbe numbers were about a quarter too high, and absorption near the edge was often only half the measured."}, "notes": ["Local fields would lower the index and the absorption most for light polarised perpendicular to its chains.", "The onsets rest on HSE06's gap, which is too narrow in such halides, and leave out excitons, which lower a real edge and so take back part of that error. In our tests on five, that gap lay from 1.5 eV under the measured edge of absorption to 0.3 above it.", "The remaining notes are on the crystal's structure and ground state.", "The gap of a halide in r²SCAN+rVV10 is typically 25 to 35% too narrow, by our tests."], "values": {"refractive_index_at_long_wavelengths": 1.63, "electronic_permittivity": 2.65, "refractive_index_at_589_nm": 1.65, "refractive_index_at_589_nm_by_polarisation": {"across c": 1.65, "along c": 1.64}, "birefringence_at_long_wavelengths": 0.009, "birefringence_at_589_nm": 0.01, "abbe_number": 47, "onset_of_direct_absorption_at_1_per_μm_eV": 5.59, "onset_above_band_gap_eV": 0.04, "onset_of_direct_absorption_at_10_per_μm_eV": 7.05, "direct_absorption_at_589_nm_per_μm": 0, "efficiency_of_an_ideal_solar_cell_0.5_μm_thick_by_direct_absorption_percent": 0.0}, "structure": {"cell": {"a": 10.339, "c": 15.325}, "sites": [["Y", "3a", 0.1692, 0.8308, "1/3"], ["Al", "3b", 0.9284, 0.0716, "5/6"], ["Al", "6c", 0.0301, 0.4428, 0.2654], ["Cl", "6c", 0.0094, 0.1754, 0.5144], ["Cl", "6c", 0.0206, 0.4781, 0.6088], ["Cl", "6c", 0.1581, 0.3391, 0.2845], ["Cl", "6c", 0.1613, 0.5035, 0.8042], ["Cl", "6c", 0.2799, 0.13, 0.3851], ["Cl", "6c", 0.5007, 0.1812, 0.8755]], "relaxed_in": "r²SCAN+rVV10", "starting_structure": "a calculated one from the Materials Project"}, "ground_state": {"method": "r²SCAN+rVV10", "program": "dft", "energy_above_hull_meV_per_atom": 39, "magnetic_order": "none"}, "notes_on_the_results": {"notes": ["Every transition is moved up by 1.00 eV, which makes the least direct gap 5.56 eV, as in HSE06. That is also its band gap.", "The transition across r²SCAN+rVV10's least direct gap, at Γ, is forbidden or nearly so: its Kane energy 2|p|²/m is under 0.01 eV. The first transition at that point whose mean Kane energy is 1 eV or more lies 1.57 eV higher.", "The polarisations' onsets lie close together: their spread, from where one reaches 1 per μm to where all do, is 0.01 eV.", "Up to 13 eV, the mean ε₂, smoothed by 0.1 eV, has peaks of 3.6 at 9.6 eV and 4.1 at 11.4 eV."]}, "run_times": {"this_property": ["HSE06 single point with band energies (48 atoms, 3 k-points, bands at 3 k-points): 71 s on 32 vCPUs (AMD EPYC).", "r²SCAN+rVV10 single point with independent-particle optics (48 atoms, 18 k-points, 419 bands, k·p interpolation between the k-points): 79 s on 16 vCPUs (AMD EPYC).", "r²SCAN+rVV10 single point with independent-particle optics (48 atoms, 18 k-points, 1 k-point for the optics, 150 empty bands): 67 s on 16 vCPUs (AMD EPYC).", "Together these used 77 vCPU-minutes."]}}